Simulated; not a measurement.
{"formula": "Mn4FeCo3", "space_group": "Immm", "property": "magnetocrystalline anisotropy and orbital moments", "method": {"name": "r²SCAN with spin–orbit coupling, in the projected form, by second variation, summed by tetrahedra", "program": "dft", "known_error": "On 20 ferromagnetic metals in our tests, given their measured structures and orders, it had the measured easy direction for 16 and the anisotropy constant within a factor of two for 10, but another order can reverse its sign. r²SCAN has no unique form for spins that can tilt. On 60 random magnets with small cells, in the DFT code but with smearing, older PAW data and coarser k-meshes, the spin–orbit part in its multicollinear form, which we trust less, differed from the projected form's by a median of 21%, and had the other sign for 6. In the projected form, second variation came within 10% of self-consistent runs for 56 of the 58 of those that had both."}, "notes": ["These values belong to the calculated collinear order, which may well not be the real one, and another order would have others.", "The anisotropy is for 0 K, and includes the dipolar energy. We haven't tested the orbital moments against measurements.", "The remaining notes are on the crystal's structure and ground state.", "r²SCAN puts the magnetic metals Cr, Fe and Co too low in energy beside many of their compounds, so one that has been made can seem unstable, most of all where that element is among its competing phases.", "r²SCAN can give a metal moments that are too large, or that the real one lacks, and can choose the wrong order.", "r²SCAN's large moments on Mn made several metals' volumes over 5% too large in our tests."], "structure": {"cell": {"a": 2.934, "b": 4.081, "c": 16.163}, "sites": [["Mn", "4i", 0, 0, 0.2507], ["Mn", "4j", 0.5, 0, 0.3781], ["Fe", "2a", 0, 0, 0], ["Co", "2c", 0.5, 0.5, 0], ["Co", "4j", 0.5, 0, 0.1234]], "relaxed_in": "r²SCAN", "starting_structure": "a calculated one from the Alexandria database"}, "values": {"anisotropy_constant_MJ_per_m3": 0.48, "anisotropy_energy_meV_per_magnetic_atom": 0.036, "easy_axis": "a", "hard_axis": "c", "direction_is_clear_of_the_k_point_error": true, "orbital_moments_μB": {"spins along a": {"Mn2": 0.011, "Mn1": 0.009, "Fe": 0.049, "Co1": 0.06, "Co2": 0.056}, "spins along b": {"Mn2": 0.009, "Mn1": 0.015, "Fe": 0.048, "Co1": 0.055, "Co2": 0.058}}}, "ground_state": {"method": "r²SCAN", "program": "dft", "energy_above_hull_meV_per_atom": 58, "magnetic_order": "antiferromagnetic"}, "notes_on_the_results": {"notes": ["In the calculated order, spins are parallel out to 2.48 Å, and opposed in all of the Mn1–Mn1 pairs at 2.51 Å and in none of the Co2–Mn1 pairs at 2.53 Å. An element's sites are numbered as they come in the structure. The real crystal's pattern can be another.", "Spin–orbit coupling is added to the collinear state by second variation. In r²SCAN the spin moments within atomic spheres are Mn2 ±3.28, Mn1 ±3.28, Fe ±3.04, Co1 ±1.84, Co2 ±1.71 μB. The magnetic atoms are taken to be those of Mn2, Mn1, Fe, Co1 and Co2.", "The easiest direction is a. Spins along b cost 0.0362 meV per magnetic atom more, and along c, the hardest, 0.1367. The barrier between the first two is K = 0.48 MJ/m³, to within about 0.01 from the k-points and how they are summed.", "In meV per magnetic atom, the energy along b less that along a is made of +0.0252 from spin–orbit coupling in second variation with smearing, +0.0010 from removing the smearing and +0.0100 from the dipolar fields between the atoms (without a sample's shape). Half the change in each element's spin–orbit energy is Mn −0.0006, Fe −0.0023, Co +0.0279. That splits what two elements cause together equally between them, and would add up to the first part if second order were exact.", "Orbital moments are means over a site's atoms, projected on orthogonalised (Löwdin) atomic orbitals, in second variation, and positive where parallel to the atom's spin.", "The dipolar part is summed over the spin density of the run without spin–orbit coupling. It leaves out each atom's field on itself, taking an atom to be all the points that lie nearest to it. With touching spheres as the atoms, it would be +0.0088 meV per magnetic atom, in place of +0.0100.", "In its projected form, r²SCAN sees the spin density only along the direction that is being tested, so a tilt of the spins away from that direction has no exchange field.", "The finest k-mesh has 2,080 points. The directions' energies are summed on it by tetrahedra, which have no smearing but converge more slowly with the k-mesh. The density, the spin and orbital moments and the elements' shares have a Gaussian smearing of 0.1 eV. The PAW data and the cutoff, of 561 eV, are the defaults of the DFT code.", "The remaining notes are on the crystal's structure and ground state.", "The crystal's relaxation began in space group C2/m with 8 atoms in the primitive cell, and ended within 0.03 Å of the higher symmetry of space group Immm."]}, "run_times": {"this_property": ["r²SCAN single point (16 atoms, 260 k-points, spin-polarised): 49 s on 8 vCPUs (Intel Xeon).", "NumPy and SciPy, dipolar sum over the spin density: 9 s on 8 vCPUs (Intel Xeon).", "r²SCAN single point with force-theorem magnetic anisotropy, continued from the converged state (16 atoms, 260 k-points, 2,080-point k-mesh for the non-self-consistent bands, spin-polarised): 10 min on 8 vCPUs (Intel Xeon).", "Together these used 90 vCPU-minutes."]}}